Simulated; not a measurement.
{"formula": "K5La4Si4O16F", "space_group": "I-4", "property": "lattice thermal conductivity", "of": {"temperature_K": 600}, "method": {"name": "the phonons' Boltzmann equation with three-phonon, four-phonon and isotope scattering, and wave-like tunnelling between branches, on forces from r²SCAN", "program": "The DFT code, phono3py 4.13 and FourPhonon 1.3, with our own scripts for the force constants", "known_error": "In our test of r²SCAN near 300 K on 7 crystals with such strongly damped phonons, it was typically a factor of 1.4 from the measured value, and mostly too low."}, "notes": ["The crystal is taken as perfectly ordered, and any mixing of its elements on one kind of site, as in a solid solution, would usually lower the conductivity, and greatly if their masses differ widely.", "The conductivity is a mean over directions, for the perfect lattice as it is at 0 K, whether or not that survives to this temperature.", "The force constants were fitted to the forces in 70 randomly displaced supercells, with Born charges found by perturbation theory with r²SCAN.", "The strongest bonds set the cubic forces' share, which says little of a loosely held atom.", "The carriers' medians are weighted by the heat that each mode carries, and that of the free path needn't be the product of the other two. These medians follow whichever modes still carry the heat, so more scattering can raise them.", "Branches are counted from the lowest at each wavevector.", "The phonons' mesh has 162 wavevectors, and a listed mode's share of the heat is that of all its equivalent wavevectors together. The modes nearest Γ also stand for the longer waves that the mesh misses, so their shares, and those of the lowest frequencies, depend on the mesh.", "Tunnelling between branches is in the conductivity, and is left out of the shares of the heat and of the medians.", "An element's sites are numbered in the order in which the structure lists them.", "Wavevectors q are in the reciprocal axes of the conventional cell.", "The remaining notes are on the crystal's structure and ground state.", "The gap in r²SCAN is typically 20 to 30% too narrow, by our tests."], "caution": "Some of these results are doubtful; see the notes after them.", "structure": {"cell": {"a": 12.515, "c": 5.537}, "sites": [["K", "2a", 0, 0, 0], ["K", "8g", 0.0928, 0.3971, 0.4996], ["La", "8g", 0.1179, 0.8147, 0.5141], ["Si", "8g", 0.1035, 0.2456, 0.0078], ["O", "8g", 0.0364, 0.2062, 0.245], ["O", "8g", 0.0494, 0.199, 0.7608], ["O", "8g", 0.1149, 0.3758, 0.9963], ["O", "8g", 0.1995, 0.7752, 0.9549], ["F", "2b", 0, 0, 0.5]], "relaxed_in": "r²SCAN", "starting_structure": "a calculated one from the Materials Project"}, "values": {"conductivity_W_per_m_K": 1.2, "conductivity_by_axis_W_per_m_K": {"a": 1.1, "b": 1.1, "c": 1.4}, "isotopically_pure_conductivity_W_per_m_K": 1.2, "conductivity_in_100_nm_grains_W_per_m_K": 1.1, "conductivity_by_axis_within_one_100_nm_grain_W_per_m_K": {"a": 1.1, "b": 1.1, "c": 1.2}, "frequency_below_which_heat_is_carried_in_100_nm_grains_cm-1": {"50%": 53, "90%": 221}, "percent_of_heat_by_the_lowest_three_branches_in_100_nm_grains": 75, "lattice_thermal_diffusivity_mm2_per_s": 0.46, "isochoric_heat_capacity_MJ_per_m3_K": 2.62, "heat_carriers": {"median_free_path_nm": 8.8, "median_speed_km_per_s": 2.8, "median_lifetime_ps": 2.9, "percent_of_heat_capacity_that_carries_half_the_heat": 0.4}, "frequency_below_which_heat_is_carried_cm-1": {"50%": 52, "90%": 190}, "percent_of_heat_by_frequency_cm-1": {"0 to 50": 47, "50 to 100": 37, "100 to 150": 4, "150 to 200": 3, "200 to 250": 2, "250 to 300": 3, "over 300": 5}, "percent_of_heat_by_branch": {"1": 30, "2": 27, "3": 21, "4": 3, "5": 1, "6": 1, "7 to 90": 18}, "modes_that_carry_the_most_heat": [{"branch": 3, "at": "q = (1/3, 0, 0)", "equivalent_wavevectors": 4, "frequency_cm-1": 53, "speed_km_per_s": 5.7, "lifetime_ps": 3.5, "percent_of_heat": 8.4}, {"branch": 1, "at": "q = (1/3, 0, 0)", "equivalent_wavevectors": 4, "frequency_cm-1": 24, "speed_km_per_s": 3.0, "lifetime_ps": 10, "percent_of_heat": 7.0}, {"branch": 1, "at": "q = (1/3, 0, 1/9)", "equivalent_wavevectors": 8, "frequency_cm-1": 30, "speed_km_per_s": 2.8, "lifetime_ps": 6.4, "percent_of_heat": 5.9}, {"branch": 3, "at": "q = (1/3, 0, 1/9)", "equivalent_wavevectors": 8, "frequency_cm-1": 62, "speed_km_per_s": 4.9, "lifetime_ps": 1.9, "percent_of_heat": 5.3}, {"branch": 2, "at": "q = (1/3, 0, 1/9)", "equivalent_wavevectors": 8, "frequency_cm-1": 37, "speed_km_per_s": 3.1, "lifetime_ps": 4.0, "percent_of_heat": 4.5}, {"branch": 2, "at": "q = (1/3, 0, 0)", "equivalent_wavevectors": 4, "frequency_cm-1": 26, "speed_km_per_s": 2.7, "lifetime_ps": 7.3, "percent_of_heat": 4.1}, {"branch": 2, "at": "q = (0, 0, 1/9)", "equivalent_wavevectors": 2, "frequency_cm-1": 20, "speed_km_per_s": 3.0, "lifetime_ps": 14, "percent_of_heat": 3.2}, {"branch": 1, "at": "q = (0, 0, 1/9)", "equivalent_wavevectors": 2, "frequency_cm-1": 20, "speed_km_per_s": 3.0, "lifetime_ps": 14, "percent_of_heat": 3.2}], "heat_capacity_weighted_anharmonic_linewidth_percent_of_frequency": 5.4, "cubic_forces_at_classical_thermal_displacements_percent_of_harmonic": 22, "four_phonon_percent_of_heat_carrying_phonons_scattering": 14, "tunnelling_percent_of_conductivity": 45}, "ground_state": {"method": "r²SCAN", "program": "dft", "energy_above_hull_meV_per_atom": 0, "magnetic_order": "none"}, "notes_on_the_results": {"notes": ["The conductivity would be 10% higher without four-phonon scattering, and unchanged in the relaxation-time approximation.", "Our own correction for the longest sound waves, which phono3py's mesh samples poorly, gives 11% of the conductivity.", "The grains' walls are taken to scatter every phonon. The conductivity in grains includes 0.54 W/(m K) of tunnelling, which was calculated again with the walls' scattering added to the modes' widths. The values by axis within one grain include tunnelling.", "Tunnelling isn't calculated again for the mean values without four-phonon scattering and with one isotope of each element, but is held at 0.54 W/(m K).", "By the fitted force constants, the lowest optical mode at Γ is 80 cm⁻¹, moving the atoms mostly along c, with 70% of its kinetic energy on La and 27% on O (17% on O4); and the lowest mode of the waves that double the cell, at q = (1/2, 1/2, 0), is 45 cm⁻¹, moving the atoms mostly along c, with 58% of its kinetic energy on La, 19% on O and 12% on K. A mode can be low because its atoms are heavy, so these shares needn't show which atom is held most loosely.", "At 600 K its phonons are strongly damped. Heat then also shifts their frequencies, which is left out, and can change the value by a third or more.", "A separate calculation of its harmonic spectrum, by frozen waves, found no imaginary mode at its own wavevectors."]}, "run_times": {"this_property": ["Drawing of randomly displaced supercells: 3 s on 4 vCPUs (Intel Xeon).", "r²SCAN single point, 8 runs (90 atoms): from 15 s to 26 s (both of those: 2 k-points) on 4 vCPUs, summing to 2.5 min.", "r²SCAN single point, 66 runs: from 7 s (150 atoms, 1 k-point) to 44 s (150 atoms, 4 k-points) on 16 vCPUs, summing to 20 min.", "r²SCAN DFPT permittivity and Born charges with their ground state (30 atoms, 24 k-points, further k-points of its own for the field's response): 20 s on 16 vCPUs (AMD EPYC).", "phono3py and FourPhonon, phonon Boltzmann transport with three-phonon scattering and randomly sampled four-phonon processes, after a fit of force constants to given forces (30 atoms, 162 three-phonon q-points): 9.0 min on 16 vCPUs (AMD EPYC).", "Together these used 7.9 vCPU-hours."]}}